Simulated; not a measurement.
{"formula": "LaYTi2O6", "space_group": "Pmc2_1", "property": "infrared spectrum", "method": {"name": "r²SCAN+U (U = 1.4 eV on Ti), from the harmonic vibrations at Γ and the Born charges, with those charges from Berry phases, and with the electronic permittivity in HSE06", "program": "dft", "known_error": "In our tests of r²SCAN on 200 measured infrared and Raman lines of 41 crystals, half of the frequencies were within 1.6% and nine in ten within 7%, soft ones worst, but no intensity was compared with a measurement; none of those tests was on a magnet."}, "notes": ["In our tests HSE06's electronic permittivity was 5% below the measured one in MnO, and 7 to 25% below PBEsol+U's in four oxides.", "By symmetry, the optical modes are 13A2, seen in Raman spectra alone; and 16A1 + 12B1 + 16B2, seen in both Raman and infrared spectra.", "Only a few kinds of bond are examined in naming a mode's motion, so it may also stretch others.", "The lines are at their harmonic, transverse frequencies. Stability away from Γ wasn't calculated. Intensities are areas, averaged over directions and for a mole of the formula as it's written. A relative one has the largest as 100, and is null where symmetry forbids the line. Brackets give the direction of the field that is absorbed. Only the main shares of the kinetic energy are given.", "The remaining notes are on the crystal's structure and ground state.", "r²SCAN+U can choose the wrong magnetic order, or give one to a crystal that really has none.", "A U can give moments to a compound with one d electron that really has none, as it does the metal SrVO₃, and VO₂, whose ions really pair."], "caution": "Some of these results are doubtful; see the notes after them.", "values": {"infrared_active_lines": 44, "strongest_line_cm-1": 350, "its_intensity_km_per_mol": 1360, "total_intensity_km_per_mol": 10534, "highest_polar_longitudinal_frequency_cm-1": 688, "lines": [{"frequency_cm-1": 102, "symmetry": "A2", "relative_intensity": null, "raman_active": true, "kinetic_energy": "La 69%, Y 23%"}, {"frequency_cm-1": 116, "symmetry": "A1 (∥ c)", "relative_intensity": 3, "raman_active": true, "kinetic_energy": "La 60%, Y 27%"}, {"frequency_cm-1": 121, "symmetry": "B2 (∥ b)", "relative_intensity": 0, "raman_active": true, "kinetic_energy": "La 53%, Y 40%"}, {"frequency_cm-1": 127, "symmetry": "A1 (∥ c)", "relative_intensity": 0, "raman_active": true, "kinetic_energy": "La 51%, Y 34%"}, {"frequency_cm-1": 129, "symmetry": "B2 (∥ b)", "relative_intensity": 0, "raman_active": true, "kinetic_energy": "La 57%, Y 25%"}, {"frequency_cm-1": 139, "symmetry": "A2", "relative_intensity": null, "raman_active": true, "kinetic_energy": "Y 60%, La 27%"}, {"frequency_cm-1": 141, "symmetry": "B1 (∥ a)", "relative_intensity": 0, "raman_active": true, "kinetic_energy": "Y 51%, La 33%, O 16%"}, {"frequency_cm-1": 145, "symmetry": "A1 (∥ c)", "relative_intensity": 0, "raman_active": true, "kinetic_energy": "Y 54%, La 31%"}, {"frequency_cm-1": 160, "symmetry": "B1 (∥ a)", "relative_intensity": 42, "raman_active": true, "kinetic_energy": "O 48%, La 26%, Ti 17%"}, {"frequency_cm-1": 172, "symmetry": "A2", "relative_intensity": null, "raman_active": true, "kinetic_energy": "O 48%, Ti 42%"}, {"frequency_cm-1": 179, "symmetry": "B2 (∥ b)", "relative_intensity": 29, "raman_active": true, "kinetic_energy": "Y 38%, O 35%, Ti 17%"}, {"frequency_cm-1": 180, "symmetry": "B2 (∥ b)", "relative_intensity": 10, "raman_active": true, "kinetic_energy": "Y 47%, La 37%"}, {"frequency_cm-1": 192, "symmetry": "B1 (∥ a)", "relative_intensity": 5, "raman_active": true, "kinetic_energy": "Ti 66%, O 29%"}, {"frequency_cm-1": 205, "symmetry": "A1 (∥ c)", "relative_intensity": 34, "raman_active": true, "kinetic_energy": "O 32%, Y 32%, Ti 24%"}, {"frequency_cm-1": 229, "symmetry": "A1 (∥ c)", "relative_intensity": 0, "raman_active": true, "kinetic_energy": "O 74%"}, {"frequency_cm-1": 231, "symmetry": "A2", "relative_intensity": null, "raman_active": true, "kinetic_energy": "Ti 82%, O 18%"}, {"frequency_cm-1": 236, "symmetry": "B1 (∥ a)", "relative_intensity": 2, "raman_active": true, "kinetic_energy": "O 90%"}, {"frequency_cm-1": 253, "symmetry": "B2 (∥ b)", "relative_intensity": 0, "raman_active": true, "kinetic_energy": "O 84%"}, {"frequency_cm-1": 259, "symmetry": "A1 (∥ c)", "relative_intensity": 3, "raman_active": true, "kinetic_energy": "O 67%, Ti 28%"}, {"frequency_cm-1": 265, "symmetry": "A2", "relative_intensity": null, "raman_active": true, "kinetic_energy": "O 82%, Ti 17%"}, {"frequency_cm-1": 273, "symmetry": "B1 (∥ a)", "relative_intensity": 0, "raman_active": true, "kinetic_energy": "O 96%"}, {"frequency_cm-1": 287, "symmetry": "A1 (∥ c)", "relative_intensity": 3, "raman_active": true, "kinetic_energy": "O 91%"}, {"frequency_cm-1": 288, "symmetry": "A2", "relative_intensity": null, "raman_active": true, "kinetic_energy": "O 82%, Ti 18%"}, {"frequency_cm-1": 290, "symmetry": "B2 (∥ b)", "relative_intensity": 18, "raman_active": true, "kinetic_energy": "O 54%, Ti 35%"}, {"frequency_cm-1": 303, "symmetry": "B2 (∥ b)", "relative_intensity": 11, "raman_active": true, "kinetic_energy": "O 89%"}, {"frequency_cm-1": 303, "symmetry": "A1 (∥ c)", "relative_intensity": 11, "raman_active": true, "kinetic_energy": "O 74%, Ti 22%"}, {"frequency_cm-1": 303, "symmetry": "A2", "relative_intensity": null, "raman_active": true, "kinetic_energy": "O 82%", "motion": "stretches Ti–O"}, {"frequency_cm-1": 317, "symmetry": "B1 (∥ a)", "relative_intensity": 20, "raman_active": true, "kinetic_energy": "Ti 49%, O 46%"}, {"frequency_cm-1": 327, "symmetry": "B2 (∥ b)", "relative_intensity": 33, "raman_active": true, "kinetic_energy": "O 60%, Ti 38%"}, {"frequency_cm-1": 330, "symmetry": "A1 (∥ c)", "relative_intensity": 24, "raman_active": true, "kinetic_energy": "O 56%, Ti 37%"}, {"frequency_cm-1": 340, "symmetry": "B2 (∥ b)", "relative_intensity": 14, "raman_active": true, "kinetic_energy": "O 71%, Ti 25%"}, {"frequency_cm-1": 344, "symmetry": "B1 (∥ a)", "relative_intensity": 25, "raman_active": true, "kinetic_energy": "Ti 89%"}, {"frequency_cm-1": 349, "symmetry": "A2", "relative_intensity": null, "raman_active": true, "kinetic_energy": "Ti 58%, O 40%"}, {"frequency_cm-1": 350, "symmetry": "B1 (∥ a)", "relative_intensity": 100, "raman_active": true, "kinetic_energy": "O 62%, Ti 37%", "motion": "stretches Ti–O"}, {"frequency_cm-1": 351, "symmetry": "A1 (∥ c)", "relative_intensity": 100, "raman_active": true, "kinetic_energy": "O 51%, Ti 45%"}, {"frequency_cm-1": 359, "symmetry": "A2", "relative_intensity": null, "raman_active": true, "kinetic_energy": "O 53%, Ti 45%"}, {"frequency_cm-1": 371, "symmetry": "A1 (∥ c)", "relative_intensity": 0, "raman_active": true, "kinetic_energy": "O 87%"}, {"frequency_cm-1": 390, "symmetry": "B2 (∥ b)", "relative_intensity": 49, "raman_active": true, "kinetic_energy": "O 51%, Ti 45%", "motion": "stretches Ti–O"}, {"frequency_cm-1": 401, "symmetry": "B2 (∥ b)", "relative_intensity": 58, "raman_active": true, "kinetic_energy": "Ti 66%, O 29%", "motion": "stretches Ti–O"}, {"frequency_cm-1": 413, "symmetry": "A1 (∥ c)", "relative_intensity": 6, "raman_active": true, "kinetic_energy": "O 74%, Ti 24%"}, {"frequency_cm-1": 420, "symmetry": "A2", "relative_intensity": null, "raman_active": true, "kinetic_energy": "O 100%"}, {"frequency_cm-1": 432, "symmetry": "B2 (∥ b)", "relative_intensity": 2, "raman_active": true, "kinetic_energy": "O 97%"}, {"frequency_cm-1": 439, "symmetry": "A1 (∥ c)", "relative_intensity": 15, "raman_active": true, "kinetic_energy": "O 82%, Ti 16%", "motion": "stretches Ti–O"}, {"frequency_cm-1": 459, "symmetry": "B1 (∥ a)", "relative_intensity": 9, "raman_active": true, "kinetic_energy": "O 94%", "motion": "stretches Ti–O"}, {"frequency_cm-1": 473, "symmetry": "B2 (∥ b)", "relative_intensity": 0, "raman_active": true, "kinetic_energy": "O 99%"}, {"frequency_cm-1": 479, "symmetry": "A1 (∥ c)", "relative_intensity": 7, "raman_active": true, "kinetic_energy": "O 94%", "motion": "stretches Ti–O"}, {"frequency_cm-1": 483, "symmetry": "A2", "relative_intensity": null, "raman_active": true, "kinetic_energy": "O 90%", "motion": "stretches Ti–O"}, {"frequency_cm-1": 493, "symmetry": "B1 (∥ a)", "relative_intensity": 0, "raman_active": true, "kinetic_energy": "O 92%", "motion": "stretches Ti–O"}, {"frequency_cm-1": 502, "symmetry": "B2 (∥ b)", "relative_intensity": 2, "raman_active": true, "kinetic_energy": "O 98%"}, {"frequency_cm-1": 504, "symmetry": "A1 (∥ c)", "relative_intensity": 44, "raman_active": true, "kinetic_energy": "O 94%", "motion": "stretches Ti–O"}, {"frequency_cm-1": 506, "symmetry": "B1 (∥ a)", "relative_intensity": 41, "raman_active": true, "kinetic_energy": "O 96%", "motion": "stretches Ti–O"}, {"frequency_cm-1": 507, "symmetry": "A2", "relative_intensity": null, "raman_active": true, "kinetic_energy": "O 92%", "motion": "stretches Ti–O"}, {"frequency_cm-1": 522, "symmetry": "B2 (∥ b)", "relative_intensity": 44, "raman_active": true, "kinetic_energy": "O 90%", "motion": "stretches Ti–O"}, {"frequency_cm-1": 539, "symmetry": "A1 (∥ c)", "relative_intensity": 0, "raman_active": true, "kinetic_energy": "O 77%, Ti 23%"}, {"frequency_cm-1": 612, "symmetry": "B2 (∥ b)", "relative_intensity": 2, "raman_active": true, "kinetic_energy": "O 100%", "motion": "stretches Ti–O"}, {"frequency_cm-1": 637, "symmetry": "B1 (∥ a)", "relative_intensity": 8, "raman_active": true, "kinetic_energy": "O 97%", "motion": "stretches Ti–O"}, {"frequency_cm-1": 650, "symmetry": "A2", "relative_intensity": null, "raman_active": true, "kinetic_energy": "O 99%", "motion": "stretches Ti–O"}]}, "structure": {"cell": {"a": 7.805, "b": 5.46, "c": 5.706}, "sites": [["La", "2a", 0, 0.2354, 0], ["Y", "2b", 0.5, 0.2672, 0.1335], ["Ti", "4c", 0.2578, 0.2468, 0.5612], ["O", "2a", 0, 0.3364, 0.5762], ["O", "2b", 0.5, 0.1271, 0.5197], ["O", "4c", 0.2109, 0.055, 0.2524], ["O", "4c", 0.3115, 0.4508, 0.8683]], "relaxed_in": "r²SCAN+U (U = 1.4 eV on Ti)", "starting_structure": "a calculated one from the Materials Project"}, "ground_state": {"method": "r²SCAN+U", "program": "dft", "energy_above_hull_meV_per_atom": 12, "magnetic_order": "antiferromagnetic"}, "notes_on_the_results": {"notes": ["The second strongest line, at 351 cm⁻¹, is 100% as strong as the strongest, so a small error could make them change places.", "The Born charges, as means over directions and each element's atoms, are 4.32 for La, 3.96 for Y, 3.69 for Ti and −2.61 for O. A line's dipole needn't follow from the mean Born charges, since their principal values run from −3.59 to −1.59 for O."]}, "run_times": {"this_property": ["r²SCAN+U finite-difference Γ-point phonons with their ground state (40 atoms, 50 k-points, spin-polarised): 63 min on 16 vCPUs (Intel Xeon).", "r²SCAN+U single point with Berry-phase polarisation, 35 runs (40 atoms, 147 k-points, spin-polarised): 60 s to 11 min each on 16 vCPUs, summing to 2.6 h.", "HSE06 single point (40 atoms, 18 k-points, spin-polarised): 12 min on 16 vCPUs (AMD EPYC).", "HSE06 DFPT permittivity and Born charges with their ground state (40 atoms, 18 k-points, further k-points of its own for the field's response, spin-polarised): 11 min on 32 vCPUs (Intel Xeon).", "Together these used 67 vCPU-hours."]}}